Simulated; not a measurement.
{"formula": "CON6", "space_group": "Pnma", "property": "spin–orbit splittings at the band edges", "method": {"name": "r²SCAN with spin–orbit coupling", "program": "dft", "known_error": "In our tests on 11 semiconductors with no atom heavier than tellurium, r²SCAN's split-off energies were typically 5% under the measured ones (in Carrier and Wei, arXiv:cond-mat/0403409), while its gaps are usually too narrow, and its spin splittings have had only one test against measurement (Sakano et al., arXiv:1205.3005)."}, "notes": ["The bands, and so the gap, were made self-consistent with spin–orbit coupling, with no atom moved.", "The crystal has an inversion, which with time reversal keeps every level twofold, so no band's spins are split.", "Coordinates of k are in the reciprocal axes of the conventional cell.", "The remaining notes are on the crystal's structure and ground state.", "In a crystal of molecules, the gap in r²SCAN+rVV10 was typically 35 to 45% narrower than by G₀W₀ in our tests."], "values": {"r²SCAN_gap_without_the_coupling_eV": 4.0, "r²SCAN_gap_with_the_coupling_eV": 4.0, "valence_top_at": "zone-boundary point k = (0, 0.5, 0.5)", "conduction_bottom_at": "near k = (0.25, 0, 0)", "valence_spin_splitting_meV": 0, "valence_spin_splitting_coefficient_α_eV_Å": 0, "conduction_spin_splitting_meV": 0, "conduction_spin_splitting_coefficient_α_eV_Å": 0}, "structure": {"cell": {"a": 5.364, "b": 5.525, "c": 13.82}, "sites": [["C", "4c", 0.2224, 0.25, 0.0061], ["O", "4c", 0.04, 0.25, 0.0577], ["N", "4c", 0.0136, 0.25, 0.8675], ["N", "4c", 0.0022, 0.25, 0.3752], ["N", "4c", 0.0575, 0.25, 0.2969], ["N", "4c", 0.2243, 0.25, 0.9044], ["N", "4c", 0.3342, 0.25, 0.6742], ["N", "4c", 0.4716, 0.25, 0.0359]], "relaxed_in": "r²SCAN+rVV10", "starting_structure": "a measured one from the Crystallography Open Database"}, "ground_state": {"method": "r²SCAN+rVV10", "program": "dft", "energy_above_hull_meV_per_atom": 607, "magnetic_order": "none"}, "notes_on_the_results": {"notes": ["Without the coupling, neither edge is a threefold level that lies clear of the other bands, so no split-off energy is given.", "The remaining notes are on the crystal's structure and ground state.", "Its volume ends 6% smaller than in the measured structure from which it began. The calculation leaves out thermal and zero-point expansion."]}, "run_times": {"this_property": ["r²SCAN single point, 2 runs (32 atoms): 14 s (24 k-points) and 28 s (100 k-points) on 4 vCPUs (Intel Xeon 6975P-C).", "r²SCAN single point with band energies, 2 runs (32 atoms, 24 k-points): 21 s (bands at 17 k-points) and 34 s (bands at 40 k-points) on 4 vCPUs (Intel Xeon 6975P-C).", "r²SCAN+SOC single point with band energies (32 atoms, 24 k-points, with a search for the band edges over many further k-points): 34 s on 16 vCPUs (Intel Xeon).", "Together these used 16 vCPU-minutes."]}}